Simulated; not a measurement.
{"formula": "RbFeS2", "space_group": "C2/c", "property": "lattice thermal conductivity", "of": {"temperature_K": 300}, "method": {"name": "the phonons' Boltzmann equation with three-phonon, four-phonon and isotope scattering but none by spins, and wave-like tunnelling between branches, on forces from r²SCAN+rVV10", "program": "The DFT code, phono3py 4.13 and FourPhonon 1.3, with our own scripts for the force constants", "known_error": "In our test of r²SCAN near 300 K on 44 crystals that are bonded in three dimensions, it lay typically 13% above single crystals' measured values and 50% above polycrystals', and one in ten was off by a factor of 2. None of those was a metal or a magnet, or held hydrogen."}, "notes": ["The crystal is taken as perfectly ordered, and any mixing of its elements on one kind of site, as in a solid solution, would usually lower the conductivity, and greatly if their masses differ widely.", "The conductivity is a mean over directions, for the perfect lattice as it is at 0 K, whether or not that survives to this temperature.", "The force constants were fitted to the forces in 178 randomly displaced supercells, with Born charges found by perturbation theory with PBEsol+U, on the crystal as relaxed in that, with a U of 3.5 eV on Fe.", "The forces are those of the antiferromagnetic state that was calculated, at 0 K. Heat that the spins carry is left out, and so is their scattering of phonons. That scattering would lower the lattice's part, above all where the spins are disordered. In our test at 300 K, MnF₂, MnO and MnTe, and NiO and Fe₂O₃ with a U, came out at 0.7 to 1.4 times their measured conductivities, but Cr₂O₃ at 3.4 times.", "The strongest bonds set the cubic forces' share, which says little of a loosely held atom.", "The carriers' medians are weighted by the heat that each mode carries, and that of the free path needn't be the product of the other two. These medians follow whichever modes still carry the heat, so more scattering can raise them.", "The carriers' speed along a direction is only its part that way, and the figures that name no direction are of the mean.", "Branches are counted from the lowest at each wavevector.", "The phonons' mesh has 1,170 wavevectors, and a listed mode's share of the heat is that of all its equivalent wavevectors together. The modes nearest Γ also stand for the longer waves that the mesh misses, so their shares, and those of the lowest frequencies, depend on the mesh.", "Tunnelling between branches is in the conductivity, and is left out of the shares of the heat and of the medians.", "The heat capacity and the diffusivity too are the vibrations' alone.", "Wavevectors q are in the reciprocal axes of the conventional cell. After ≡ comes the shortest equivalent one.", "The remaining notes are on the crystal's structure and ground state.", "Without a U, the gap in r²SCAN+rVV10 of a compound with moments on an open d shell can be several times too narrow.", "r²SCAN+rVV10 can choose the wrong magnetic order, or give one to a crystal that really has none."], "caution": "Some of these results are doubtful; see the notes after them.", "values": {"conductivity_W_per_m_K": 2.0, "conductivity_by_axis_W_per_m_K": {"a": 1.5, "b": 0.82, "c": 4.2}, "principal_conductivities_W_per_m_K": [0.82, 1.1, 4.2], "isotopically_pure_conductivity_W_per_m_K": 2.1, "conductivity_in_100_nm_grains_W_per_m_K": 1.8, "conductivity_by_axis_within_one_100_nm_grain_W_per_m_K": {"a": 1.3, "b": 0.69, "c": 3.7}, "frequency_below_which_heat_is_carried_in_100_nm_grains_cm-1": {"50%": 68, "90%": 216}, "percent_of_heat_by_the_lowest_three_branches_in_100_nm_grains": 48, "lattice_thermal_diffusivity_mm2_per_s": 1.4, "isochoric_heat_capacity_MJ_per_m3_K": 1.46, "heat_carriers": {"median_free_path_nm": 7.2, "median_speed_km_per_s": 2.1, "median_lifetime_ps": 3.7, "percent_of_heat_capacity_that_carries_half_the_heat": 5.0}, "heat_carriers_along_the_best_direction": {"median_speed_km_per_s": 2.1, "median_lifetime_ps": 2.2, "percent_of_heat_capacity_that_carries_half_the_heat": 4.6}, "heat_carriers_along_the_worst_direction": {"median_speed_km_per_s": 1.4, "median_lifetime_ps": 6.5, "percent_of_heat_capacity_that_carries_half_the_heat": 0.66}, "frequency_below_which_heat_is_carried_cm-1": {"50%": 54, "90%": 204}, "percent_of_heat_by_frequency_cm-1": {"0 to 50": 46, "50 to 100": 16, "100 to 150": 14, "150 to 200": 11, "200 to 250": 7, "250 to 300": 1, "over 300": 5}, "percent_of_heat_by_branch": {"1": 20, "2": 15, "3": 18, "4": 2, "5": 1, "6": 1, "7 to 24": 43}, "modes_that_carry_the_most_heat": [{"branch": 3, "at": "q = (0, 1/5, 1/13)", "equivalent_wavevectors": 4, "frequency_cm-1": 25, "speed_km_per_s": 4.1, "lifetime_ps": 19, "percent_of_heat": 1.8}, {"branch": 3, "at": "q = (1/9, 0, 0)", "equivalent_wavevectors": 2, "frequency_cm-1": 17, "speed_km_per_s": 3.0, "lifetime_ps": 54, "percent_of_heat": 1.6}, {"branch": 3, "at": "q = (0, 0, 1/13)", "equivalent_wavevectors": 2, "frequency_cm-1": 23, "speed_km_per_s": 4.5, "lifetime_ps": 20, "percent_of_heat": 1.2}, {"branch": 3, "at": "q = (0, 1/5, 0)", "equivalent_wavevectors": 2, "frequency_cm-1": 18, "speed_km_per_s": 3.2, "lifetime_ps": 23, "percent_of_heat": 0.9}, {"branch": 3, "at": "q = (1/9, 0, −1/13)", "equivalent_wavevectors": 2, "frequency_cm-1": 25, "speed_km_per_s": 4.3, "lifetime_ps": 13, "percent_of_heat": 0.8}, {"branch": 3, "at": "q = (1/9, 1/5, 0)", "equivalent_wavevectors": 4, "frequency_cm-1": 25, "speed_km_per_s": 3.1, "lifetime_ps": 12, "percent_of_heat": 0.7}, {"branch": 3, "at": "q = (1/9, 1/5, −1/13)", "equivalent_wavevectors": 4, "frequency_cm-1": 30, "speed_km_per_s": 3.7, "lifetime_ps": 8.6, "percent_of_heat": 0.7}, {"branch": 1, "at": "q = (0, 0, 1/13)", "equivalent_wavevectors": 2, "frequency_cm-1": 5, "speed_km_per_s": 1.5, "lifetime_ps": 90, "percent_of_heat": 0.6}], "heat_capacity_weighted_anharmonic_linewidth_percent_of_frequency": 2.7, "cubic_forces_at_classical_thermal_displacements_percent_of_harmonic": 21, "four_phonon_percent_of_heat_carrying_phonons_scattering": 12, "tunnelling_percent_of_conductivity": 5}, "structure": {"cell": {"a": 7.14, "b": 11.604, "c": 5.44, "beta": 112.36}, "sites": [["Rb", "4e", 0, 0.1442, 0.25], ["Fe", "4e", 0, 0.5026, 0.25], ["S", "8f", 0.191, 0.3935, 0.0997]], "relaxed_in": "r²SCAN+rVV10", "starting_structure": "a calculated one from the Materials Project"}, "ground_state": {"method": "r²SCAN+rVV10", "program": "dft", "energy_above_hull_meV_per_atom": 0, "magnetic_order": "antiferromagnetic"}, "notes_on_the_results": {"notes": ["The direction of the lowest principal value lies along b.", "The conductivity would be 15% higher without four-phonon scattering, and 4% lower in the relaxation-time approximation.", "Our own correction for the longest sound waves, which phono3py's mesh samples poorly, gives 6% of the conductivity.", "The grains' walls are taken to scatter every phonon. The conductivity in grains includes 0.11 W/(m K) of tunnelling, which was calculated again with the walls' scattering added to the modes' widths. The values by axis within one grain include tunnelling.", "Tunnelling isn't calculated again for the mean values without four-phonon scattering and with one isotope of each element, but is held at 0.11 W/(m K).", "By the fitted force constants, the lowest optical mode at Γ is 58 cm⁻¹, with 64% of its kinetic energy on Rb and 36% on S; and the lowest mode of the waves that double the cell, at the zone-boundary point q = (1, 0, 0) ≡ (0, 1, 0), is 18 cm⁻¹, with 35% of its kinetic energy on S, 35% on Rb and 30% on Fe. Under 40 cm⁻¹ the fit can be off by tens of cm⁻¹, and can hide a weak instability. A mode can be low because its atoms are heavy, so these shares needn't show which atom is held most loosely.", "A separate calculation of its harmonic spectrum, by frozen waves, found no imaginary mode at its own wavevectors."]}, "run_times": {"this_property": ["Drawing of randomly displaced supercells: 2 s on 4 vCPUs (AMD EPYC).", "r²SCAN+rVV10 single point, 182 runs (spin-polarised): from 7 s (24 atoms, 12 k-points) to 25 s (40 atoms, 12 k-points) on 16 vCPUs (AMD EPYC), summing to 44 min.", "PBEsol+U single point, 2 runs (8 atoms, spin-polarised): 12 s (48 k-points) and 28 s (192 k-points) on 4 vCPUs (AMD EPYC).", "PBEsol+U relaxation (8 atoms, 48 k-points, spin-polarised, 5 steps): 15 s on 4 vCPUs (AMD EPYC).", "PBEsol+U single point with band energies, 2 runs (8 atoms, 192 k-points, spin-polarised): 11 s (bands at 97 k-points) and 15 s (bands at 57 k-points) on 16 vCPUs (AMD EPYC).", "PBEsol+U single point with band energies (8 atoms, 192 k-points, bands at 34 k-points, spin-polarised): 32 s on 4 vCPUs (AMD EPYC).", "PBEsol+U DFPT permittivity and Born charges with their ground state (8 atoms, 80 k-points, further k-points of its own for the field's response, spin-polarised): 26 s on 16 vCPUs (AMD EPYC).", "phono3py and FourPhonon, phonon Boltzmann transport with three-phonon scattering and randomly sampled four-phonon processes, after a fit of force constants to given forces (8 atoms, 1,170 three-phonon q-points): 4.8 min on 16 vCPUs (Intel Xeon).", "Together these used 13 vCPU-hours."]}}